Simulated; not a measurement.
{"formula": "Mg3CdTe4", "space_group": "P-43m", "property": "a dopant's or impurity's charge states, levels and formation energy", "of": {"defect": "Sr on Cd's site"}, "series": ["Guests on Cd's site in Mg3CdTe4 (P-43m)", "Sr on Cd's site in different crystals"], "results": {"r²SCAN+rVV10": {"method": {"name": "r²SCAN+rVV10 supercell at one k-point, searched from several starting structures in PBEsol, corrected for its size, and set against HSE06's band edges", "program": "VASP 6.6.1 for the supercells and the alignment of the band edges, and our DFT code for the host's permittivities, gap in HSE06 and competing phases, with our own scripts for the search, the relaxations and the size correction", "known_error": "As it's run here, against 16 measured levels of s and p elements on a site (12 in Si or Ge), this method was 0.09 eV off on average, or 7% of the gap (34% at worst), where guessing mid-gap is 31% off. That passed our mark. It gave no value for 2 more. The tests of the method as it's run here weren't blind: the calculation, and our rules for which values count, were refined after results on those cases had been seen, though nothing was fitted to them. Formation energies were checked only for 8 interstitial 3d metals in Si, and were 0.43 eV (16%) from measured ones on average, and mostly too low.", "formation_energies": "They are VASP's, and aren't shifted to our DFT code's, since no repeat in that code gave one. Only one of the host's elements is set by our DFT code's formation energy of the host. VASP's PAW files here are lighter, and on 247 binary compounds such files' formation energies differed from our DFT code's by 2% on average, but by up to 0.6 eV an ion in oxides."}, "values": {"stable_charges": null, "transition_levels": null, "formation_energy_with_fermi_level_at_valence_band_top_eV": null, "formation_energy_with_fermi_level_in_mid_gap_eV": null}}, "HSE06": {"method": {"name": "HSE06 supercell at one k-point, with the atoms relaxed from where r²SCAN+rVV10 left them after a search in PBEsol, and corrected for its size", "program": "Our DFT code, after the semilocal runs in VASP 6.6.1, with our own scripts for the search, the relaxations and the size correction", "known_error": "As it's run here, against 18 measured levels of s and p elements on a site (13 in Si or Ge), this method was 0.08 eV off on average, or 9% of the gap (36% at worst), and mostly too high, where guessing mid-gap is 32% off. That passed our mark. The tests of the method as it's run here weren't blind: the calculation, and our rules for which values count, were refined after results on those cases had been seen, though nothing was fitted to them."}, "values": {"stable_charges": null, "transition_levels": null}}, "DD-RSH-CAM": {"method": {"name": "DD-RSH-CAM supercell at one k-point, with the atoms relaxed from where r²SCAN+rVV10 left them after a search in PBEsol, and corrected for its size", "program": "Our DFT code, after the semilocal runs in VASP 6.6.1, with our own scripts for the search, the relaxations and the size correction", "known_error": "As it's run here, against 16 measured levels of s and p elements on a site (13 in Si or Ge), this method was 0.10 eV off on average, or 10% of the gap (42% at worst), and mostly too high, where guessing mid-gap is 31% off. That passed our mark. It gave no value for 2 more. The tests of the method as it's run here weren't blind: the calculation, and our rules for which values count, were refined after results on those cases had been seen, though nothing was fitted to them."}, "values": {"stable_charges": null, "transition_levels": null}}}, "agreement": "No functional gave this defect settled charges or levels, so there are none to compare.", "explaining_quantities": {"about": "These are for the first supercell, and the charges that came out stable, except those whose energy is only an estimate. Each functional relaxes from the last one's structure, and stops once it's predicted to gain under 8 meV more (16 in r²SCAN, after its first step), so distances may be a few hundredths of an Å off its own minimum, or still the last one's. One k-point can split bonds that should be equal, by as much as 6% for a soft centre in a narrow gap, and so a splitting of that size doesn't show a real distortion. A guest's move off its site may be false too. Orbitals are Kohn–Sham ones at the supercell's one k-point, which misses the band edges, and count from that functional's own valence-band top with no correction for the cell's charge, so they aren't transition levels. The nearest atoms needn't all be bonded.", "host_band_edges_on_r²SCAN+rVV10's_structure_with_the_mean_potentials_aligned": {"r²SCAN+rVV10": {"valence_band_top_eV": 0.0, "conduction_band_bottom_eV": 2.4}, "HSE06": {"valence_band_top_eV": -0.29, "conduction_band_bottom_eV": 2.46}}, "r²SCAN+rVV10": {"moments_and_shares": "within VASP's atomic spheres", "nearest_atoms_of_the_replaced_atom_Å": {"Te": [2.83, 2.83, 2.83, 2.83]}, "by_charge": {"+1": {"is_settled": false, "nearest_atoms_Å": {"Te": [3.12, 3.12, 3.13, 3.22]}, "guest_off_its_site_Å": 0.32, "largest_move_of_a_host_atom_Å": 0.71, "percent_of_the_trapped_carrier_on_the_guest": 6}, "0": {"is_settled": false, "no_atom_moved_in_this_functional": true, "nearest_atoms_Å": {"Te": [3.14, 3.14, 3.14, 3.15]}, "guest_off_its_site_Å": 0.02, "largest_move_of_a_host_atom_Å": 0.32, "the_cell's_moment_μB": 0, "highest_filled_orbital": {"eV": -0.21, "percent_on_the_guest": 3}, "lowest_empty_orbital": {"eV": 3.25, "percent_on_the_guest": 2}}}}, "HSE06": {"moments_and_shares": "Hirshfeld's and Voronoi's, in our DFT code", "nearest_atoms_of_the_replaced_atom_Å": {"Te": [2.83, 2.83, 2.83, 2.83]}, "by_charge": {"0": {"is_settled": false, "nearest_atoms_Å": {"Te": [3.12, 3.12, 3.12, 3.12]}, "guest_off_its_site_Å": 0.01, "largest_move_of_a_host_atom_Å": 0.3, "the_cell's_moment_μB": 0, "highest_filled_orbital": {"eV": -0.25, "percent_on_the_guest": 3}, "lowest_empty_orbital": {"eV": 3.71, "percent_on_the_guest": 2}}}}, "DD-RSH-CAM": {"moments_and_shares": "Hirshfeld's and Voronoi's, in our DFT code", "nearest_atoms_of_the_replaced_atom_Å": {"Te": [2.84, 2.84, 2.84, 2.84]}, "by_charge": {"+1": {"is_settled": false, "nearest_atoms_Å": {"Te": [3.13, 3.13, 3.15, 3.26]}, "guest_off_its_site_Å": 0.43, "largest_move_of_a_host_atom_Å": 0.86, "the_cell's_moment_μB": 1, "moment_on_the_guest_μB": 0.05, "highest_filled_orbital": {"eV": -0.27, "percent_on_the_guest": 1}, "lowest_empty_orbital": {"eV": 0.91, "percent_on_the_guest": 6}}, "0": {"is_settled": false, "nearest_atoms_Å": {"Te": [3.11, 3.11, 3.11, 3.11]}, "guest_off_its_site_Å": 0.01, "largest_move_of_a_host_atom_Å": 0.28, "the_cell's_moment_μB": 0, "highest_filled_orbital": {"eV": -0.26, "percent_on_the_guest": 3}, "lowest_empty_orbital": {"eV": 4.33, "percent_on_the_guest": 2}}}}}, "structure": {"host": {"relaxed_in": "r²SCAN+rVV10", "relaxed_by": "our DFT code", "cell": {"a": 6.458}, "sites": [["Mg", "3c", 0, 0.5, 0.5], ["Cd", "1a", 0, 0, 0], ["Te", "4e", 0.2529, 0.2529, 0.2529]], "starting_structure": "an ordered model of a disordered alloy, made by putting other elements into a structure from the Materials Project or the Crystallography Open Database and relaxing it with the learned potential PET-OMat"}, "defect_in_r²SCAN+rVV10": {"supercell_vectors_Å": [[6.458, -6.458, 6.458], [6.458, -6.458, -6.458], [6.458, 12.917, 0.0]], "the_16_nearest_atoms_from_the_guest_by_charge_Å": {"+1, not settled": [["Te", -1.91, -1.93, 1.54], ["Te", 1.54, -1.92, -1.92], ["Te", -1.9, 1.55, -1.94], ["Te", 1.87, 1.87, 1.84], ["Mg", -0.27, 3.18, 3.19], ["Mg", 3.21, -0.26, 3.18], ["Mg", 3.2, 3.19, -0.3], ["Mg", -3.48, 3.04, -0.24], ["Mg", -3.48, -0.24, 3.07], ["Mg", 3.05, -3.49, -0.23], ["Mg", -0.22, -3.48, 3.08], ["Mg", 3.07, -0.24, -3.48], ["Mg", -0.21, 3.07, -3.49], ["Mg", -3.43, -3.45, -0.18], ["Mg", -3.43, -0.19, -3.45], ["Mg", -0.18, -3.46, -3.45]], "0, not settled": [["Te", 1.82, 1.81, 1.8], ["Te", -1.81, -1.84, 1.79], ["Te", -1.81, 1.8, -1.84], ["Te", 1.79, -1.82, -1.84], ["Mg", -3.29, 3.25, -0.03], ["Mg", 0.02, 3.28, 3.29], ["Mg", -3.29, -0.04, 3.28], ["Mg", 3.29, -3.28, -0.04], ["Mg", 3.29, 0.0, 3.29], ["Mg", 3.29, 3.29, 0.0], ["Mg", -0.02, -3.3, 3.28], ["Mg", 3.29, -0.03, -3.31], ["Mg", -0.01, 3.29, -3.32], ["Mg", -3.3, 0.0, -3.31], ["Mg", -3.29, -3.32, 0.0], ["Mg", 0.0, -3.31, -3.31]]}}}, "notes": {"on all the methods": ["Charges from +2 to −2 were calculated, in a supercell of 48 atoms whose images lie 11.2 Å apart. There, at one mean-value k-point, away from Γ, VASP relaxed 14 defect structures with PBEsol, and then, with r²SCAN+rVV10, the best at each charge that the defect held. A relaxation stops, often at its first step in the second functional, once it is predicted to gain under 4 meV more in the first or 8 meV in the second (16 after its first step), and that gain is counted. One that runs out of steps may have up to 50 meV left. The size correction (after Kumagai and Oba) uses a static permittivity of 7.9.", "An electron that might trap itself beside it wasn't sought.", "Every value leaves out spin–orbit coupling, which in r²SCAN+rVV10 narrows the host's gap by 0.26 eV (11%).", "The host was relaxed with its symmetry kept. On a coarser k-mesh that both codes took, VASP's gap with the supercell's PAW files differs from our DFT code's in HSE06 by −0.081 eV (−3.0%), and in DD-RSH-CAM by −0.085 eV (−2.5%). The conduction-band bottom is set by our DFT code's gap, so depths below it from VASP's cells would change by as much against VASP's own.", "DD-RSH-CAM's share of exact exchange comes from the electronic permittivity in r²SCAN, and wasn't made self-consistent. Fitted to the screening in the random-phase approximation on r²SCAN's bands, its inverse range is 1.11 Å⁻¹.", "The search can miss a lower structure. In the quickest 59 settled defects of a random sample, twelve further random starting structures at each charge that they held lowered the least energy at some Fermi level by over 0.1 eV in 8, in r²SCAN's first supercell, and by up to 1.3 eV (26% of that gap). This record's search had no such random structures.", "To scale any error here, 0.1 eV is 3.6% of this crystal's gap in HSE06. The tests and other runs of ours that the methods' notes cite mostly used earlier builds of the programs."], "on r²SCAN+rVV10": ["The band edges are HSE06's, by our DFT code, 2.8 eV apart, with the top placed by VASP. Aligned by the mean electrostatic potential, HSE06's valence-band top lies 0.29 eV below r²SCAN+rVV10's, and its conduction-band bottom 0.06 eV above r²SCAN+rVV10's, whose gap is 2.40 eV with the supercell's settings. Unless it is said below, a deep level stays put while those edges move, so its depth changes by that edge's shift.", "The defect's levels aren't settled, since at a charge of +2 a rearrangement reached the far half of the cell. Started from the same rearrangement, the perfect supercell gains nothing that matters in PBEsol, so the rearrangement is the defect's own, and reaches too far for this cell.", "The study goes on without counting those runs of the defect, so none of the numbers below is settled. That leaves no calculated state at a charge of +2, though one there may be stable. It may lie far lower, so any formation energy below may be far too high, and any charge beyond those that were calculated is a guess. As the Fermi level rises through the gap, the defect's charge goes from +1 to 0. (+1/0) lies 0.06 eV above the valence-band top and 2.70 eV below the conduction-band bottom: its hole traps itself on a single Te (one with 3 Mg and 1 Sr neighbours), though it is at the point of spreading. That comes from the closed shell's own orbital, counted from the band edge, which avoids the self-interaction that spreads such a carrier. This level moves with that edge, so HSE06's shift is no part of its depth. In our tests a carrier that spreads this far over its neighbours came out 0.2 to 0.3 eV too deep in a cell of the usual size. This study doesn't try the perfect crystal, which may trap a hole as deeply by itself.", "At a charge of 0, it has 4 Te at 3.14 Å, where Cd had 4 Te at 2.83 Å. At a charge of +1 the defect has the trapped hole. 46% of its orbital is on one Te, with 18% in all on two more Te and 6% on one Sr nearby. The first Te's 3 bonds to Mg, of 2.76 Å, lengthen by 0.09 Å, and its bond to Sr, of 3.14 Å, lengthens by 0.08 Å. The Te moves 0.29 Å relative to those neighbours.", "Formation energy, not settled: 1.18 eV with the Fermi level in mid-gap (1.12 eV at the valence-band top and 1.18 eV at the conduction-band bottom), under the conditions of growth that favour the defect most, with chemical potentials, counted from the elements at 0 K, of −3.95 eV for Sr and −0.94 eV for Cd, in equilibrium with solid CdTe from the Materials Project and solid SrTe from the Materials Project. These energies put the crystal 1 meV per atom above its competing phases of other formulas, which is within the functional's error, so it is taken as level with them, which narrows the chemical potentials' range or fixes them.", "At a charge of +2 at least one starting structure didn't settle, or moved atoms too far out for this cell, and is left out.", "These further numbers aren't settled. A state at a charge of +2 isn't counted, since a rearrangement reached the far half of the cell. If it is counted, then by r²SCAN+rVV10's own states, at +2, +1 and 0, without the trapped one, the uncounted state at a charge of +2 misses being stable by 0.08 eV. The distortion that traps the hole costs 0.26 eV, so that its light would peak at 2.44 eV.", "The chemical potentials rest on energies at 0 K in r²SCAN+rVV10, by our DFT code, of the elements, the host and any competing phases, each relaxed within its symmetry and searched for lower magnetic states in small cells. Those phases were picked from lists of known and predicted crystals by earlier calculations and learned potentials' estimates, so one may have been missed. Unmeasured cells that seem to be only the host with a little of the guest weren't counted.", "The formation energy depends only on the difference between the two chemical potentials, and other pairs may give the same.", "Only the nearest neighbours are listed, so longer bonds may be left out."], "on HSE06": ["The defect's levels aren't settled, since at a charge of +2 a rearrangement reached the far half of the cell. Started from the same rearrangement, the perfect supercell gains nothing that matters in PBEsol, so the rearrangement is the defect's own, and reaches too far for this cell. The study goes on without counting those runs of the defect, so none of the numbers below is settled. That leaves no calculated state at a charge of +2, though one there may be stable. It may lie far lower, so any formation energy below may be far too high, and any charge beyond those that were calculated is a guess.", "Our DFT code then relaxed the perfect cell and four of the defect's structures in HSE06, on the same lattice but without dispersion forces. The perfect cell's atoms hardly moved. The valence-band top and the gap of 2.75 eV are HSE06's by our DFT code for the crystal's own cell, whose atoms were relaxed likewise, but on a k-mesh and with its symmetry kept. That hardly changed the gap.", "At each structure's end our DFT code searched for a lower electronic state, with the net spin free. The atoms were held in that search, so it can miss a state that is lower only once they have moved. For the states that count it found none more than 0.03 eV lower.", "The states that are counted give no level in the gap.", "Counting from the valence-band top, the study from r²SCAN+rVV10's energies, in the same gap, has (+1/0) at 0.06 eV. That study's energy at a charge of +1 isn't plain r²SCAN's, whose self-interaction tends to spread a carrier. The trapped hole's energy is taken from its orbital, as calculated in the same structure without that carrier.", "At a charge of 0, it has 4 Te at 3.12 Å, where Cd had 4 Te at 2.83 Å.", "The defect's own relaxation in HSE06 gained 0.01 eV at +1 and 0.00 eV at 0.", "At a charge of +2 at least one starting structure didn't settle, or moved atoms too far out for this cell, and is left out.", "These further numbers aren't settled. A state at a charge of +2 isn't counted, since a rearrangement reached the far half of the cell before the hybrid's own relaxation. If it is counted, then by HSE06's own states, at +2, +1 and 0, the uncounted state at a charge of +2 misses being stable by 0.02 eV.", "Only the nearest neighbours are listed, so longer bonds may be left out."], "on DD-RSH-CAM": ["The defect's levels aren't settled, since at a charge of +2 a rearrangement reached the far half of the cell. Started from the same rearrangement, the perfect supercell gains nothing that matters in PBEsol, so the rearrangement is the defect's own, and reaches too far for this cell. The study goes on without counting those runs of the defect, so none of the numbers below is settled. That leaves no calculated state at a charge of +2, though one there may be stable. It may lie far lower, so any formation energy below may be far too high, and any charge beyond those that were calculated is a guess.", "Our DFT code then relaxed the perfect cell and four of the defect's structures in DD-RSH-CAM, on the same lattice but without dispersion forces. The perfect cell's atoms moved by up to 0.01 Å, which gained 0.00 eV, and the defect's structures were given the same moves beforehand. The valence-band top and the gap of 3.36 eV are DD-RSH-CAM's by our DFT code for the crystal's own cell, whose atoms were relaxed likewise, but on a k-mesh and with its symmetry kept. That narrowed the gap by 0.01 eV. DD-RSH-CAM's share of exact exchange falls from 100% at short range to 18% at long range, which is the inverse of the crystal's electronic permittivity, and is half way between at 0.4 Å.", "At each structure's end our DFT code searched for a lower electronic state, with the net spin free. The atoms were held in that search, so it can miss a state that is lower only once they have moved. For the states that count it found none more than 0.03 eV lower.", "Its levels in DD-RSH-CAM aren't settled, since at a charge of +1 a carrier has a wide orbital, which in so small a cell gains up to 0.3 eV too much by exchange with itself.", "Counting from the valence-band top, the study from r²SCAN+rVV10's energies, in HSE06's gap of 2.8 eV, has (+1/0) at 0.06 eV. That puts (+1/0) 2.70 eV below HSE06's conduction-band bottom. That study's energy at a charge of +1 isn't plain r²SCAN's, whose self-interaction tends to spread a carrier. The trapped hole's energy is taken from its orbital, as calculated in the same structure without that carrier.", "These further numbers aren't settled. A state at a charge of +2 isn't counted, since a rearrangement reached the far half of the cell before the hybrid's own relaxation. If it is counted, then by DD-RSH-CAM's own states, at +2, +1 and 0, the metastable (+1/0) lies 0.05 eV above the valence-band top, and (+2/0) lies 0.27 eV above the valence-band top. The energy of so spread a hole depends on the cell. At its one k-point, the perfect crystal's highest filled level lies 0.29 eV below the valence-band top, and the hole gains up to 0.28 eV by exchange with itself."]}, "run_times": ["HSE06 single point, with a search for lower states, in our DFT code (48 atoms): 160 s on 8 vCPUs (AMD EPYC).", "HSE06 relaxation, with a search for lower states, in our DFT code, 5 runs (48 atoms): 78 to 412 s each on 8 vCPUs (AMD EPYC).", "HSE06 band edges of the host in our DFT code (8 atoms): 6 s on 16 vCPUs (AMD EPYC).", "HSE06 relaxation of the host's own cell in our DFT code (8 atoms): 12 s on 8 vCPUs (Intel Xeon).", "HSE06 band edges of the host in our DFT code (8 atoms): 13 s on 8 vCPUs (Intel Xeon).", "DD-RSH-CAM single point, with a search for lower states, in our DFT code (48 atoms): 216 s on 8 vCPUs (AMD EPYC).", "DD-RSH-CAM relaxation, with a search for lower states, in our DFT code, 5 runs (48 atoms): 153 to 1,146 s each on 8 vCPUs (AMD EPYC).", "DD-RSH-CAM band edges of the host in our DFT code (8 atoms): 9 s on 16 vCPUs (AMD EPYC).", "DD-RSH-CAM relaxation of the host's own cell in our DFT code (8 atoms): 51 s on 8 vCPUs (Intel Xeon).", "DD-RSH-CAM band edges of the host in our DFT code (8 atoms): 52 s on 8 vCPUs (Intel Xeon).", "DD-RSH-CAM relaxation, with a search for lower states, in our DFT code (48 atoms): 16 s on one H200."]}